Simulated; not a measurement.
{"formula": "GdAuIn", "space_group": "P-62m", "property": "surface energy and work function", "of": {"face": "(1 0 -1 0)", "termination": "Gd, with Au at 0.49 Å beneath it as cut"}, "method": {"name": "r²SCAN on a slab", "program": "dft", "known_error": "In our r²SCAN tests on four faces of Fe and Ni, work functions were 0.25 to 1.0 eV too low, and Fe's mean surface energy matched measurement; other magnets' are untested."}, "notes": ["The slab was started in the crystal's magnetic order, and no other was tried at the face.", "The surface stress is rough: in our test on one face of a metal, it went from 0.8 to 1.9 N/m with the mesh and the thickness.", "The moments are sizes, for each element's outermost atoms, however deep those lie. Each is within a sphere whose radius is about 0.4 of its atom's shortest bond, so a change in that bond at the face changes the value by that alone.", "The slab is bare and stoichiometric. A learned potential (PET-OMat, with Tb for Gd) chose its cut and starting positions, from which r²SCAN relaxed it. A reconstruction may have been missed, and no other thickness was tried.", "The values leave out spin–orbit coupling.", "The remaining notes are on the crystal's structure and ground state.", "r²SCAN can choose the wrong magnetic order in a metal."], "values": {"surface_energy_J_per_m2": 1.29, "work_function_eV": 3.42, "tensile_surface_stress_averaged_over_directions_N_per_m": 1.3, "outer_atoms_move_out_from_slab_middle_A": {"Gd": -0.18}, "moment_within_spheres_of_topmost_atoms_μB": {"Gd": 7.16}, "their_moment_within_spheres_in_the_crystal_μB": {"Gd": 7.13}}, "structure": {"cell": {"a": 7.729, "c": 4.05}, "sites": [["Gd", "3f", 0.4074, 0, 0], ["Au", "1a", 0, 0, 0], ["Au", "2d", "1/3", "2/3", 0.5], ["In", "3g", 0.7427, 0, 0.5]], "relaxed_in": "r²SCAN", "starting_structure": "a measured one from the Crystallography Open Database", "slab": {"atoms": 36, "thickness_A": 13.4, "surface_cell": {"a": 8.1, "b": 8.72, "gamma": 62.3}}}, "ground_state": {"method": "r²SCAN", "program": "dft", "energy_above_hull_meV_per_atom": 0, "magnetic_order": "antiferromagnetic"}, "notes_on_the_results": {"notes": ["The cut breaks 12.8 Gd–Au (3.10 Å), 12.8 Gd–In (3.29 Å) and 6.4 Au–In (2.91 to 2.92 Å) bonds per nm², for the two new faces together."]}, "run_times": {"this_property": ["The learned potential PET-OMat, first guess at the structure, which DFT may not use (18 atoms): 13 s on 4 vCPUs (AMD EPYC).", "The learned potential PET-OMat, screening and relaxations of candidate slabs, 3 runs (at most 96 atoms): from 52 s (1 face) to 2.8 min (9 faces) on 16 vCPUs, summing to 5.3 min.", "r²SCAN relaxation in a fixed cell, 3 runs (spin-polarised, cell with vacuum): from 2.4 min (36 atoms, 25 k-points, 5 steps) to 5.7 min (54 atoms, 15 k-points, 5 steps) on 16 vCPUs, summing to 12 min.", "r²SCAN single point, 3 runs (spin-polarised): from 10 s (36 atoms, 49 k-points, cell with vacuum) to 12 s (18 atoms, 588 k-points) on one H100 GPU, summing to 32 s.", "r²SCAN single point, 3 runs (spin-polarised): from 4.5 min (36 atoms, 49 k-points, cell with vacuum) to 11 min (18 atoms, 595 k-points) on 16 vCPUs (Intel Xeon), summing to 25 min.", "Together these used 11 vCPU-hours and 32 s of an H100.", "These runs were for 3 cuts of its faces together."]}}